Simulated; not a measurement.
{"formula": "La2PdAu3Sn4", "space_group": "P-4m2", "property": "electric field gradients and quadrupole couplings", "method": {"name": "r²SCAN", "program": "our DFT code", "known_error": "These runs use's own PAW data, which differ from the ground state's."}, "notes": ["The gradients are for atoms at rest. Vzz is the tensor's principal value of largest size. A coupling is the size of eQVzz/h, for the isotope's tabulated quadrupole moment Q (Stone, IAEA, INDC(NDS)-0833, 2021). A site's number counts its element's sites in the structure's order.", "Spin–orbit coupling is left out, which can move the gradients at and beside Au and Sn. In our tests it moved some heavy elements' by next to nothing, and Bi's in Bi₂Se₃ by over half."], "caution": "Some of these results are doubtful; see the notes after them.", "values": {"sites": {"La": {"Vzz_1e21_V_per_m2": 4.0, "asymmetry": 0.37, "isotope": "139La", "quadrupole_coupling_size_MHz": 19.9, "highest_NQR_line_MHz": 4.21}, "Pd": {"Vzz_1e21_V_per_m2": -2.83, "asymmetry": 0.0, "isotope": "105Pd", "quadrupole_coupling_size_MHz": 45.1, "highest_NQR_line_MHz": 13.5}, "Au1": {"Vzz_1e21_V_per_m2": -9.55, "asymmetry": 0.0, "Vzz_axis": "along c", "isotope": "197Au", "quadrupole_coupling_size_MHz": 126, "highest_NQR_line_MHz": 63.1}, "Au2": {"Vzz_1e21_V_per_m2": -4.39, "asymmetry": 0.04, "Vzz_axis": "along c (towards a neighbouring Sn)", "isotope": "197Au", "quadrupole_coupling_size_MHz": 58.0, "highest_NQR_line_MHz": 29.0}, "Sn1": {"Vzz_1e21_V_per_m2": -13.0, "asymmetry": 0.0}, "Sn2": {"Vzz_1e21_V_per_m2": -12.5, "asymmetry": 0.0}, "Sn3": {"Vzz_1e21_V_per_m2": -4.46, "asymmetry": 0.64}}}, "structure": {"cell": {"a": 4.643, "c": 11.17}, "sites": [["La", "2g", 0, 0.5, 0.2343], ["Pd", "1a", 0, 0, 0], ["Au", "1b", 0.5, 0.5, 0], ["Au", "2g", 0, 0.5, 0.6387], ["Sn", "1c", 0.5, 0.5, 0.5], ["Sn", "1d", 0, 0, 0.5], ["Sn", "2g", 0, 0.5, 0.876]], "relaxed_in": "r²SCAN", "starting_structure": "a calculated one from the Alexandria database"}, "ground_state": {"method": "r²SCAN", "program": "our DFT code", "energy_above_hull_meV_per_atom": 20, "magnetic_order": "none"}, "notes_on_the_results": {"notes": ["By Löwdin's projections in our DFT code, Au1's d orbitals hold 9.61 electrons, and dxy + dx²−y² − (dxz + dyz)/2 − dz² is +0.02, with z along the axis of Vzz; Au2's d orbitals hold 9.60 electrons, and dxy + dx²−y² − (dxz + dyz)/2 − dz² is +0.01, with z along the axis of Vzz. These counts move charge from anions to cations, so they compare only between sites with like neighbours, and to about 0.03 electron. A positive imbalance makes Vzz more positive, but uneven p orbitals, which aren't counted, often outweigh it.", "The gradient at Pd is what is left of large parts that cancel. In our repeats of gradients over 0.3 × 10²¹ V/m² that passed our other checks, our DFT code's and VASP's sizes differed by over a quarter at 3 of 36 sites of Pd.", "The gradient at Au1 and Au2 is less sure than the known error says. Those of linear gold(I) were 11 to 38% too small, and those of square-planar gold(III) up to 1.9 mm/s off, most of all where the measured one is near zero.", "At La, Pd, Sn1, Sn2 and Sn3, a coarser mesh of k-points may change the gradient by up to a quarter, or by 0.04 × 10²¹ V/m² where it is small."]}, "run_times": {"this_property": ["Our DFT code, r²SCAN single point with electric field gradients (10 atoms, 1,620 k-points): 3.4 min on 4 vCPUs (Intel Xeon).", "Our DFT code, r²SCAN single point with electric field gradients on a coarser k-mesh as a check (10 atoms, 768 k-points): 91 s on 4 vCPUs (Intel Xeon).", "Our DFT code, r²SCAN single point (10 atoms, 384 k-points): 47 s on 4 vCPUs (AMD EPYC).", "Together these used 23 vCPU-minutes."]}}